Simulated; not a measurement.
{"formula": "C4H8CuN2O4", "space_group": "P2_1/c", "property": "orbital make-up of the electronic states", "method": {"name": "r²SCAN+rVV10, with Löwdin's projections of the states", "program": "our DFT code", "known_error": "In our tests on 61 crystals, our DFT code and VASP agreed within 0.05 eV on a centre and 1 point on a share nine times in ten, but another choice of orbitals often changes a share by 10 to 60% of itself, and typically moves a centre by 0.1 eV, or by 0.3 for an early metal's d and 0.7 for a metal's p."}, "notes": ["Our DFT code projects the states on free atoms' orbitals, made orthogonal by Löwdin's method, and our own script averages over energy, so counts and shares are approximate.", "A shell's centre is the mean energy of the middle 80% of its filled states, over all its element's atoms, and its marks are the means around their 10% and 90% points. Its count includes its share of the bonds, so a formally empty shell has one too.", "What a shell has below the lowest energy that is counted, as in the 2s bands of N, O and F, is left out, so its count can be short.", "Energies are from the valence-band top, and states are counted down to −12 eV. A shell may have gaps between its marks, so its centre is a mean and needn't be a level. Weight in a distant band can pull a mark far out, and the centre too.", "The shares of the highest filled and the lowest empty state are means over any states that are degenerate with them. Those within 0.3 eV can differ, since a flatter band nearby can outweigh that state.", "The rest of the states lies in shells that aren't named, such as most elements' outer s, or in no orbital, as between the atoms. Most metals' empty p shells aren't projected on, so their neighbours' counts and shares take in part of that weight.", "The remaining notes are on the crystal's structure and ground state.", "r²SCAN binds monovalent Cu in oxides too weakly against divalent Cu and the metal, by about 0.1 eV for each Cu atom in our test against measurement. So it makes Cu₂O unstable against CuO and Cu, though the real one is stable.", "Without a U, the gap in r²SCAN+rVV10 of a compound with moments on an open d shell can be several times too narrow.", "r²SCAN+rVV10 can choose the wrong magnetic order, or give one to a crystal that really has none."], "caution": "The crystal's structure or ground state is in some doubt; see the notes after the results.", "values": {"filled_shells": {"N 2p": {"electrons_per_atom": 4.0, "centre_eV": -6.04, "lower_mark_eV": -8.7, "upper_mark_eV": -2.5}, "H 1s": {"electrons_per_atom": 0.5, "centre_eV": -6.42, "lower_mark_eV": -9.0, "upper_mark_eV": -3.5}, "Cu 3d": {"electrons_per_atom": 9.3, "centre_eV": -2.19, "lower_mark_eV": -4.5, "upper_mark_eV": -0.8}, "C 2p": {"electrons_per_atom": 2.2, "centre_eV": -6.3, "lower_mark_eV": -8.7, "upper_mark_eV": -3.0}, "O 2p": {"electrons_per_atom": 4.7, "centre_eV": -4.07, "lower_mark_eV": -8.1, "upper_mark_eV": -1.4}}, "shares_within_0.3_eV_of_the_valence_band_top_percent": {"O 2p": 34, "Cu 3d": 33, "N 2p": 24, "C 2p": 2, "H 1s": 1, "the rest": 6}, "shares_within_0.3_eV_of_the_conduction_band_bottom_percent": {"Cu 3d": 60, "O 2p": 16, "N 2p": 15, "C 2p": 2, "H 1s": 1, "the rest": 6}, "shares_of_the_highest_filled_state_percent": {"O 2p": 34, "Cu 3d": 30, "N 2p": 27, "C 2p": 2, "H 1s": 1, "the rest": 6}, "shares_of_the_lowest_empty_state_percent": {"Cu 3d": 61, "O 2p": 15, "N 2p": 14, "C 2p": 2, "H 1s": 1, "the rest": 7}, "other_spins_edge_below_the_valence_band_top_eV": 0.08, "other_spins_edge_above_the_conduction_band_bottom_eV": 0.04, "top_and_bottom_have_opposite_spins": true}, "structure": {"cell": {"a": 9.307, "b": 5.038, "c": 13.984, "beta": 112.25}, "sites": [["N", "4e", 0.2265, 0.2207, 0.3425], ["N", "4e", 0.2407, 0.7154, 0.1261], ["H", "4e", 0.1175, 0.2404, 0.9521], ["H", "4e", 0.1426, 0.0826, 0.3078], ["H", "4e", 0.1384, 0.7212, 0.0633], ["H", "4e", 0.2893, 0.0545, 0.9776], ["H", "4e", 0.2622, 0.5966, 0.6553], ["H", "4e", 0.326, 0.1139, 0.3774], ["H", "4e", 0.3287, 0.6205, 0.0099], ["H", "4e", 0.4596, 0.7167, 0.6188], ["Cu", "4e", 0.2311, 0.0353, 0.7325], ["C", "4e", 0.0909, 0.6198, 0.3644], ["C", "4e", 0.1831, 0.1246, 0.9164], ["C", "4e", 0.3676, 0.6343, 0.0938], ["C", "4e", 0.4358, 0.133, 0.6383], ["O", "4e", 0.0143, 0.7442, 0.4057], ["O", "4e", 0.1013, 0.6908, 0.2791], ["O", "4e", 0.3728, 0.2536, 0.6936], ["O", "4e", 0.4553, 0.7246, 0.8817]], "relaxed_in": "r²SCAN+rVV10", "starting_structure": "a measured one from the Crystallography Open Database"}, "ground_state": {"method": "r²SCAN+rVV10", "program": "our DFT code", "energy_above_hull_meV_per_atom": 133, "magnetic_order": "ferrimagnetic", "kind_of_order_is_decided_in_this_method": false}, "notes_on_the_results": {"notes": ["The remaining notes are on the crystal's structure and ground state.", "Its volume ends 5% smaller than in the measured structure from which it began. The calculation leaves out thermal and zero-point expansion.", "The magnetic order is undecided, since the lowest states are too close to rank with confidence.", "The gap depends on the order: in r²SCAN+rVV10 and on the same k-points, another state, with opposed spins and no net moment, has a gap that is 0.08 eV wider."]}, "run_times": {"this_property": ["Our DFT code, r²SCAN+rVV10 single point with density of states (76 atoms, 45 k-points, 385-point k-mesh for the density of states, spin-polarised): 19 min on 16 vCPUs (Intel Xeon)."]}}